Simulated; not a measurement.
{"fragment": "Zn(C2H5)2", "formula": "ZnC4H10", "covered_by": "C2H5*, 5 in the cell, or 4.8 a nm²", "face": "Ir(111)", "about": "Part of a network of reactions for the thermal atomic layer deposition of Ir on itself. The slab was cut from the crystal at rev-vdW-DF2's lattice (a = 3.859 Å), and is 11.1 Å thick, with its lowest 67% of atoms held. In rev-vdW-DF2's tests of this slab with Cl, CO and an adatom, a finer k-mesh than the energies' moved an energy of adsorption by up to 0.02 eV (1.0%), a wider cell (where the site was the same) by 0.05 eV (2.3%), and more held layers by 0.06 eV (2.9%), where the percentages are of those energies' mean size.", "method": "Plane-wave PAW DFT in our DFT code. rev-vdW-DF2 made the structures and vibrations, from starts that learned potentials proposed, and r²SCAN+rVV10, optB88-vdW and RPBE are single points on those structures. optB88-vdW is close kin to rev-vdW-DF2, so their agreement shows little. RPBE has no dispersion, so it binds large fragments too weakly, to the slab and to each other. A star marks what is adsorbed. Energies are electronic, with no zero-point energy unless they say so. PET-MAD ran with D3 dispersion. The slab is Ir96, with its lowest 64 atoms held, in a cell of 1.03 nm² by 30 Å, with a dipole correction. Its k-mesh is 2×2 shifted for structures and 3×3 shifted for energies, which are extrapolated from a Gaussian smearing of 0.2 eV. Each energy had a search for lower electronic states. rev-vdW-DF2's also tested for a magnet, and the other methods have spin only where it found one. In a bond or a structure the slab's atoms are marked (s) and the layer's (l), and z is from the slab's highest atom under the layer alone. Atoms count as bonded within 1.22 times the sum of their covalent radii plus 0.1 Å, and hollows of different stacking aren't told apart. Wavenumbers are with the slab held still, so by the reduced mass the stretch of a bond to one of its atoms is too low, by up to about half where that atom is much the lighter. The layer is held still too, so the stretch of a heavy atom's bond to one of its light atoms can be several times too low. The layer's copies are spectators, and whatever the equation names is added to them. Every structure has that same count, which stay whole on the slab but are arranged anew, and its energy is taken against the layer alone, as its own search arranged it, which needn't be the lowest way. What is added can squeeze the spectators into the rest of a small cell, which can cost more than on a wide face at this coverage. Only a metal atom that is added, bare or in a complex, may bond to spectators, and not if one of its ligands is their like. Any other bond to one counts as another species, and so as another step. Whether such a layer would form, or last at a process's temperature, isn't tested here.", "the_layer_alone_in_rev-vdW-DF2": {"copies_by_their_bonds": {"C to 1 Ir": 5}}, "known_errors": ["Against 9 binding energies of H, O and small molecules on Ru, Rh and Ir, derived from measurements, the mean absolute error was 0.33 eV (29% of the mean size) in rev-vdW-DF2, 0.49 (43%) in r²SCAN+rVV10, 0.33 (29%) in optB88-vdW and 0.29 (25%) in RPBE. In rev-vdW-DF2, all of them were too strong. RPBE's error is mostly that of NH₃ and two alkanes, which it binds too weakly or not at all. In rev-vdW-DF2, 7 differences between them of over 0.2 eV (0.61 on average) were 25% off, and 100% had the right sign. So rev-vdW-DF2 missed our pass mark (0.2 eV and 25%, with differences under 50% off and 85% right in sign). Trends between faces are barely tested. No measured case had a halogen, a precursor or a large ligand, or was on Mo or a compound.", "In all 26 whole reactions that were checked against tabulated enthalpies (of metal halides, carbonyls and RuO₄), all four methods put the way from the gaseous precursor to the film too far uphill, by a mean 1.6 to 1.9 eV a molecule (47% to 57% of the mean size). Their spread doesn't show this error, and how it's shared among the steps is unknown.", "That check is of clean faces. Among spectators only two values were checked, water's binding among O on Ru and CO's barrier to burning among O on Rh (with 0.44 of a layer, against the measured 0.5), and the mean absolute error was 0.18 eV (20% of the mean size) in rev-vdW-DF2, 0.33 (37%) in r²SCAN+rVV10, 0.18 (21%) in optB88-vdW and 0.27 (30%) in RPBE. These are too few for a pass.", "A lower arrangement may exist. A fragment that is no step's reactant has seldom had such a start.", "Of 161 random states and tops on covered faces, a search twice as long from another seed found one lower by over 0.1 eV for 29 (18%), by 1.12 eV at most, and only a higher one for 25. It found one for 1 of the 2 that had none.", "In 14 random cases with no spin in the narrower cells, VASP's r²SCAN+rVV10 gave the saddles' heights over their two ends within 0.008 eV of this program's on average (1.0% of their mean size), and 0.04 eV at worst."], "search": "The learned potential PET-MAD relaxed 56 starts, and then 32 changes to the lowest. The starts brought the free molecule down onto the layer or into a hole in it, or took its poses from the clean face, so a lower form may lie behind a barrier. Some were set aside, as it broke up (6 starts). Another learned potential relaxed the lowest again. DFT relaxed 5 of the proposed structures.", "reaction": "Zn(C2H5)2(g) → Zn(C2H5)2*", "its_energy_eV": {"covered": {"rev-vdW-DF2": -0.62, "r²SCAN+rVV10": -0.95, "optB88-vdW": -0.74, "RPBE": 1.25, "range": "2.20 eV, 247% of their mean size (0.33 eV without RPBE)", "signs": "differ, but only by RPBE's"}, "clean": {"rev-vdW-DF2": -1.87, "r²SCAN+rVV10": -2.52, "optB88-vdW": -1.81, "RPBE": -0.04}}, "rise_from_the_clean_face_eV": {"rev-vdW-DF2": 1.25, "r²SCAN+rVV10": 1.57, "optB88-vdW": 1.07, "RPBE": 1.29, "range": "0.50 eV, 39% of their mean size (0.50 eV without RPBE)", "signs": "agree"}, "entrance": "PET-MAD pressed the molecule through the layer onto the slab and lifted it off in several ways, and DFT relaxed only the highest point of the lowest one or two, with the height of its centre held and springs that keep its bonds from stretching far, which can raise it. A point whose layer then moved by over 0.8 Å is passed over, so the easiest way in may be lower. It lay 6.1 Å from the slab, and at -0.09 eV against the free molecule in rev-vdW-DF2. So no clear barrier over the gas was seen, but the potential may hide one further in.", "in_rev-vdW-DF2": {"bonded": "Zn to 2 Ir", "bonded_on_the_clean_face": "Zn to 3 Ir; C to 1 Ir (×2)", "bonds_to_the_slab_Å": {"Zn1–Ir(s)": [2.57, 2.63]}, "own_bonds_Å": {"Zn1–C2": 2.05, "C2–C5": 1.52, "Zn1–C9": 2.09, "C9–C12": 1.51}, "bader_charge_e": 0.22, "bader_charges_e": {"Zn1": 0.63, "C2": -0.23, "C5": 0.04, "C9": -0.21, "C12": 0.03}, "work_function_eV": {"the_layer_alone": 4.57, "with_it": 4.47}, "wavenumbers_cm-1": "45 69 95 99 120 128 132 153 198 205 215 232 239 381 421 575 602 865 871 894 907 981 989 1062 1078 1195 1202 1349 1357 1395 1404 1428 1433 1436 1445 2893 2900 2942 2951 2971 2987 3007 3009 3021 3029", "to_the_nearest_spectators_Å": ["H4–H(l) 2.00", "H10–H(l) 2.19", "H4–H(l) 2.47"], "structure_Å": "Zn1 0.00 0.00 2.08; C2 0.11 -1.43 3.54; H3 1.08 -1.14 3.97; H4 0.23 -2.41 3.05; C5 -0.98 -1.43 4.60; H6 -0.69 -2.07 5.45; H7 -1.93 -1.82 4.22; H8 -1.17 -0.43 5.01; C9 -0.05 1.77 3.20; H10 -1.13 1.74 3.39; H11 0.17 2.62 2.54; C12 0.76 1.77 4.48; H13 0.56 0.89 5.11; H14 1.84 1.83 4.30; H15 0.49 2.67 5.08; Ir(s) -0.77 -1.22 -0.12; Ir(s) 0.57 1.18 -0.13; H(l) -1.54 -3.13 2.47; H(l) -2.88 2.16 2.14; H(l) 2.14 -3.78 2.30"}, "doubts": ["Some of these results are doubtful; see the notes after them."], "notes_on_the_results": {"doubts": ["On PET-MAD 6 of 56 starts of Zn(C2H5)2* broke up, so it may split where it reaches the slab, as most of those starts put it in a ready hole in the layer. Its state is only the lowest that stayed whole.", "In rev-vdW-DF2 1 of 4 starts of Zn(C2H5)2* on the clean face didn't stay as they were. The lowest of those became Zn(C2H5)* + C2H5*, 0.65 eV below the given state, which may be short-lived.", "On PET-MAD 100 of 112 starts of Zn(C2H5)2* on the clean face broke up, so it may split as it lands. Its state is only the lowest that stayed whole."]}, "run_times": ["a search for a fragment's layers with the learned potential PET-MAD (173 atoms): 4,921 s on 16 vCPUs (AMD EPYC).", "anneals by molecular dynamics, and relaxations with a learned potential, and not DFT (131 atoms): 108 s on one shared H100.", "relaxations with a learned potential, and not DFT, 2 runs (131 to 146 atoms): 2 to 5 s each on one shared H100.", "rev-vdW-DF2 relaxation of a slab in our DFT code, 9 runs (131 to 146 atoms): 89 to 726 s each on 16 vCPUs (AMD EPYC, Intel Xeon).", "rev-vdW-DF2 single point on a slab in our DFT code, with a search for lower electronic states, 8 runs (131 to 146 atoms): 96 to 1,621 s each on 16 vCPUs (AMD EPYC, Intel Xeon).", "a search for a fragment's poses with the learned potential PET-MAD (111 atoms): 2,425 s on 16 vCPUs (Intel Xeon).", "a search for a fragment's poses among spectators with the learned potential PET-MAD (146 atoms): 1,656 s on 16 vCPUs (Intel Xeon).", "r²SCAN+rVV10 single point on a slab in our DFT code, with a search for lower electronic states, 4 runs (131 to 146 atoms): 260 to 1,012 s each on 16 vCPUs (AMD EPYC, Intel Xeon).", "optB88-vdW single point on a slab in our DFT code, with a search for lower electronic states, 4 runs (131 to 146 atoms): 98 to 180 s each on 16 vCPUs (AMD EPYC, Intel Xeon).", "RPBE single point on a slab in our DFT code, with a search for lower electronic states, 4 runs (131 to 146 atoms): 85 to 224 s each on 16 vCPUs (AMD EPYC, Intel Xeon).", "rev-vdW-DF2 force constants of an adsorbate by finite differences in our DFT code, 3 runs (146 atoms): 834 to 2,162 s each on 16 vCPUs (AMD EPYC, Intel Xeon).", "rev-vdW-DF2 relaxation with a molecule's height held in our DFT code, with the learned potential PET-MAD choosing the steps, 2 runs (146 atoms): 207 to 214 s each on 16 vCPUs (AMD EPYC, Intel Xeon)."]}